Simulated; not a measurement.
{"step": "CNH* → CN* + H*", "face": "Mo(321)", "about": "Part of a network of reactions for the thermal atomic layer deposition of Mo on itself. The slab was cut from the crystal at rev-vdW-DF2's lattice (a = 3.149 Å), and is 8.2 Å thick, with its lowest 45% of atoms held. It has narrow (110) terraces, between close-packed steps. In rev-vdW-DF2's tests of this slab with Cl, CO and an adatom, a finer k-mesh than the energies' moved an energy of adsorption by up to 0.02 eV (0.9%), a wider cell (where the site was the same) by 0.010 eV (0.5%), and more held layers by 0.007 eV (0.4%), where the percentages are of those energies' mean size.", "method": "Plane-wave PAW DFT in our DFT code. rev-vdW-DF2 made the structures and vibrations, from starts that learned potentials proposed, and r²SCAN+rVV10, optB88-vdW and RPBE are single points on those structures. optB88-vdW is close kin to rev-vdW-DF2, so their agreement shows little, and RPBE has no dispersion, so it binds large fragments too weakly. A star marks what is adsorbed. Each fragment is alone in its cell on a clean face, where a film that grows is crowded and rough. Energies are electronic, with no zero-point energy unless they say so. The slab is Mo66, with its lowest 30 atoms held, in a cell of 1.11 nm² by 22.5 Å, with a dipole correction. Its k-mesh is 2×2 shifted for structures and 3×3 for energies, which are extrapolated from a Gaussian smearing of 0.2 eV. Each energy had a search for lower electronic states. rev-vdW-DF2's also tested for a magnet, and the other methods have spin only where it found one. Wavenumbers are with the slab held still, so by the reduced mass the stretch of a bond to one of its atoms is too low, by up to about half where that atom is much the lighter. Reactants and products are each at their lowest found, and apart, from runs that aren't among those timed here. Atoms count as bonded within 1.22 times the sum of their covalent radii plus 0.1 Å, and hollows of different stacking aren't told apart.", "search": "The learned potential PET-MAD began 18 scans and 40 guesses with the bonds half made, and refined the lowest, which it also tried at 24 other places. Another learned potential climbed from 32 copies of the lowest tops. DFT tried 1 of the lowest paths, and a lower one may exist. Moves between sites and conformers are taken to be faster than the step. One calculator jumped between all these structures, which is the likely cause of any warning on its trajectory's energy.", "known_errors": ["Against 15 barriers of small molecules on Ru, Rh, Ir and NiAl, derived from measurements (three are those of functionals that match molecular beams, one of them RPBE), the mean absolute error was 0.41 eV (46% of the mean size) in rev-vdW-DF2, 0.50 (55%) in r²SCAN+rVV10, 0.35 (39%) in optB88-vdW and 0.16 (18%) in RPBE. On average rev-vdW-DF2 put the 7 from the gas 0.56 eV (77%) too low, the 5 splittings on the surface 0.29 eV (31%) too low and the 3 recombinations 0.28 eV (22%) too high. In rev-vdW-DF2, 29 differences between them of over 0.2 eV (0.87 on average) were 58% off, and 86% had the right sign. So rev-vdW-DF2 missed our pass mark (0.2 eV and 25%, with differences under 50% off and 85% right in sign). RPBE met it. Trends between faces are barely tested. No measured case had a halogen, a precursor or a large ligand, or was on Mo or a silicide.", "A random 162 steps were searched again on PET-MAD alone, about three times as hard and from another seed. In rev-vdW-DF2 its top was over 0.1 eV lower (about 14% of a typical barrier) in 24, and that much higher in 11. Only 10 of the lower ones were converged saddles that lead to the products, and those were at most 0.5 eV lower.", "As a test of the program alone, VASP made r²SCAN+rVV10 single points on the same structures for 1099 steps of smaller fragments without spin. Its barriers differed from our DFT code's by a mean 0.004 eV (0.6% of their mean size), and by at most 0.03."], "outcome": "The top is a saddle that was converged on DFT's forces, with a negative curvature along its mode. DFT relaxations from its two sides gave the structures before and after it. Those could stop at 0.05 eV/Å, so either may be a shelf and no true minimum.", "top_above_the_reactants_eV": {"rev-vdW-DF2": 1.01, "r²SCAN+rVV10": 1.01, "optB88-vdW": 1.1, "RPBE": 1.11, "range": "0.10 eV, 9% of their mean size (0.09 eV without RPBE)"}, "reaction_energy_eV": {"rev-vdW-DF2": -0.81, "r²SCAN+rVV10": -0.95, "optB88-vdW": -0.81, "RPBE": -0.77, "range": "0.18 eV, 22% of their mean size (0.14 eV without RPBE)", "signs": "agree"}, "rates": {"about": "By transition-state theory, at kT/h over the highest in free energy of the top and the two sides, with no tunnelling, diffusion or count of equivalent paths. Where two fragments meet, a constant is per site, and is to be multiplied by both coverages. The adsorbate's atoms vibrate harmonically on a rigid slab, with imaginary modes and those under 50 cm⁻¹ raised to that, which understates the entropy of what is loosely bound.", "°C": [200, 300, 400], "forward": {"rev-vdW-DF2_zero_point_change_to_the_top_eV": -0.19, "rev-vdW-DF2_prefactor_over_the_top_at_300_°C_per_s": "1.1e+13", "log10_rate_constant_per_s": {"rev-vdW-DF2": [4.2, 5.8, 6.9], "r²SCAN+rVV10": [4.2, 5.8, 6.9], "optB88-vdW": [3.2, 5.0, 6.2], "RPBE": [3.1, 4.9, 6.2], "range": [1.1, 0.9, 0.7], "range_without_RPBE": [1.0, 0.8, 0.7]}}, "backward": {"rev-vdW-DF2_zero_point_change_to_the_top_eV": -0.07, "rev-vdW-DF2_prefactor_over_the_top_at_300_°C_per_s": "8.2e+12", "log10_rate_constant_per_s": {"rev-vdW-DF2": [-5.8, -2.4, -0.1], "r²SCAN+rVV10": [-7.2, -3.7, -1.2], "optB88-vdW": [-6.8, -3.3, -0.9], "RPBE": [-6.4, -3.0, -0.6], "range": [1.4, 1.3, 1.1], "range_without_RPBE": [1.4, 1.3, 1.1]}}}, "in_rev-vdW-DF2": {"apart": {"CNH*": "C to 4 Mo; N to 2 Mo", "CN*": "C to 4 Mo; N to 3 Mo", "H*": "H to 2 Mo"}, "along_the_path": {"before": {"eV_against_the_top_on_the_structures_mesh": -0.92, "parting_N2–H3_Å": 1.03, "bonded": "C to 4 Mo; N to 3 Mo"}, "top": {"eV_against_the_top_on_the_structures_mesh": 0.0, "parting_N2–H3_Å": 1.35, "bonded": "C to 4 Mo; N to 3 Mo; H to 2 Mo"}, "after": {"eV_against_the_top_on_the_structures_mesh": -1.75, "parting_N2–H3_Å": 3.35, "bonded": "C to 4 Mo; N to 3 Mo; H to 3 Mo"}}, "at_the_top": {"bonds_to_the_slab_Å": {"C1–Mo(s)": [2.09, 2.24, 2.28, 2.39], "N2–Mo(s)": [2.14, 2.3, 2.33], "H3–Mo(s)": [2.07, 2.11]}, "own_bonds_Å": {"C1–N2": 1.36, "N2–H3": 1.35}, "bader_charge_e": -1.44, "bader_charges_e": {"C1": -0.29, "N2": -1.2, "H3": 0.06}, "work_function_eV": {"clean": 4.45, "with_it": 4.53}, "d_band_centre_of_the_bonded_atoms_when_clean_eV": -0.19, "largest_move_of_a_slab_atom_Å": 0.15, "wavenumbers_cm-1": "1277i 218 247 358 386 458 863 1053 1141", "structure_Å": "C1 0.00 0.00 0.23; N2 -1.26 -0.01 0.74; H3 -1.84 1.16 0.42; Mo(s) -1.29 0.61 -1.50; Mo(s) 0.76 -1.34 -1.45; Mo(s) 1.56 1.10 -0.62; Mo(s) -1.25 -2.02 0.00; Mo(s) -3.45 -0.15 0.05"}}, "run_times": ["a search for a fragment's poses with the learned potential PET-MAD (69 atoms): 180 s on 16 vCPUs (Intel Xeon).", "a search for a step's saddles with the learned potential PET-MAD (69 atoms): 210 s on 16 vCPUs (AMD EPYC).", "rev-vdW-DF2 search for a saddle and its ends in our DFT code, with the learned potential PET-MAD choosing the steps (69 atoms): 1,871 s on 16 vCPUs (Intel Xeon).", "rev-vdW-DF2 relaxation of a slab in our DFT code (66 atoms): 29 s on 16 vCPUs (AMD EPYC).", "rev-vdW-DF2 single point on a slab in our DFT code, with a search for lower electronic states, 3 runs (66 to 69 atoms): 15 to 290 s each on 16 vCPUs (AMD EPYC).", "r²SCAN+rVV10 single point on a slab in our DFT code, with a search for lower electronic states, 2 runs (66 to 69 atoms): 109 to 249 s each on 16 vCPUs (AMD EPYC).", "optB88-vdW single point on a slab in our DFT code, with a search for lower electronic states, 2 runs (66 to 69 atoms): 31 to 60 s each on 16 vCPUs (AMD EPYC).", "RPBE single point on a slab in our DFT code, with a search for lower electronic states, 2 runs (66 to 69 atoms): 29 to 53 s each on 16 vCPUs (AMD EPYC, Intel Xeon).", "searches for saddles and their ends with a learned potential, and not DFT (69 atoms): 19 s on one shared H100.", "rev-vdW-DF2 force constants of an adsorbate by finite differences in our DFT code (69 atoms): 251 s on 16 vCPUs (AMD EPYC)."]}